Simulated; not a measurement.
{"formula": "BaNd2CuO5", "space_group": "P4/mbm", "property": "Bader charges", "method": {"name": "r²SCAN+U (U = 3 eV on Cu), with Bader's analysis of the density", "program": "our DFT code", "known_error": "In our tests on ten compounds of lanthanides with 4f in the core, our DFT code's charge on the lanthanide was 0.03 to 0.08 e higher than VASP's, and no other element's differed by more."}, "notes": ["Sites are numbered by element in the order of the structure's list, and are given only where an element's atoms differ by 0.05 e or more.", "A Bader charge is not an oxidation state: in a salt it's usually smaller, and in an alloy it also counts how the atoms share the space.", "Our own script averages the atoms' charges, and gives any maximum of the density on a bond between two like atoms of a non-metal or metalloid to those atoms.", "The remaining notes are on the crystal's structure and ground state.", "Nd is calculated as trivalent, with its 4f electrons held in the core, so their moment and levels are left out. Its PAW file is pslibrary's, regenerated with an added f projector that was set by agreement with VASP.", "In our tests on ten oxides and oxychlorides of divalent Cu, the gap in r²SCAN with a U missed measured ones by 0.4 eV on average, and was from 1.0 too narrow to 0.4 too wide.", "r²SCAN+U can choose the wrong magnetic order, or give one to a crystal that really has none."], "caution": "The crystal's structure or ground state is in some doubt; see the notes after the results.", "values": {"mean_charges_e": {"Ba": 1.55, "Nd": 2.13, "Cu": 1.02, "O": -1.37}, "charges_of_unlike_sites_e": {"O1": -1.43, "O2": -1.35}, "mean_basin_volumes_Å3": {"Ba": 23.1, "Nd": 15.5, "Cu": 11.6, "O": 13.2}}, "structure": {"cell": {"a": 6.718, "c": 5.834}, "sites": [["Ba", "2a", 0, 0, 0], ["Nd", "4h", 0.1722, 0.6722, 0.5], ["Cu", "2d", 0, 0.5, 0], ["O", "2b", 0, 0, 0.5], ["O", "8k", 0.3608, 0.8608, 0.2416]], "relaxed_in": "r²SCAN+U (U = 3 eV on Cu)", "starting_structure": "a measured one from the Crystallography Open Database"}, "ground_state": {"method": "r²SCAN+U", "program": "our DFT code", "energy_above_hull_meV_per_atom": 0, "magnetic_order_without_4f_moments": "ferromagnetic", "kind_of_order_is_decided_in_this_method": false}, "notes_on_the_results": {"notes": ["The remaining notes are on the crystal's structure and ground state.", "The magnetic order is undecided, since the lowest states are too close to rank with confidence.", "The gap depends on the order: in r²SCAN+U and on the same k-points, another state, with opposed spins and no net moment, has a gap that is 0.14 eV wider."]}, "run_times": {"this_property": ["Our DFT code, r²SCAN+U single point with Bader charges (18 atoms, 144 k-points, spin-polarised): 95 s on 4 vCPUs (AMD EPYC)."]}}